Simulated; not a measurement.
{"formula": "BiTa3O9", "space_group": "P2_1/m", "property": "elastic stiffness", "method": {"name": "r²SCAN, from the stresses under strains of about 1% with the atoms relaxed, at 0 K", "program": "dft", "known_error": "In our tests of r²SCAN on semiconductors and insulators without moments, the bulk modulus was typically 6% from the measured one (167 crystals), and the shear modulus 4%, mostly too high (57)."}, "notes": ["The constants are the independent ones, in Voigt's notation, with x along a and y in the plane of a and b.", "The first three moduli are a polycrystal's, as Hill's means of Reuss's and Voigt's bounds, and they give the sound speeds and the Debye temperature. The hydrostatic bulk modulus is a single crystal's, in the limit of zero pressure. The minimum conductivity is Cahill's estimate of what vibrations alone would carry in the same solid fully disordered, at high temperature, and isn't the crystal's.", "An elastically stable crystal can still have unstable vibrations.", "The values leave out spin–orbit coupling.", "The remaining notes are on the crystal's structure and ground state.", "With spin–orbit coupling a gap in r²SCAN is usually too narrow, so it needn't be nearer the real one than the gap without."], "values": {"bulk_modulus_GPa": 120, "shear_modulus_GPa": 82.9, "young_modulus_GPa": 202, "poisson_ratio": 0.22, "elastically_stable": true, "elastic_constants_GPa": {"C11": 248, "C12": 40.9, "C13": 105, "C22": 317, "C23": 19.3, "C33": 203, "C44": 58.1, "C55": 106, "C66": 75.5, "C15": 5.1, "C25": 21.4, "C35": 9.9, "C46": -2.1}, "density_g_per_cm3": 8.87, "hydrostatic_bulk_modulus_GPa": 118, "bulk_modulus_bounds_GPa": [118, 122], "shear_modulus_bounds_GPa": [77.8, 88.0], "universal_anisotropy_index": 0.69, "bulk_over_shear_modulus": 1.45, "young_moduli_along_x_y_z_GPa": [190, 306, 157], "linear_compressibilities_along_x_y_z_per_TPa": [2.05, 2.74, 3.65], "longitudinal_sound_speed_km_per_s": 5.1, "transverse_sound_speed_km_per_s": 3.06, "mean_sound_speed_km_per_s": 3.38, "debye_temperature_K": 429, "minimum_lattice_thermal_conductivity_W_per_m_K": 1.1}, "structure": {"cell": {"a": 5.393, "b": 7.545, "c": 8.25, "beta": 92.55}, "sites": [["Bi", "2e", 0.0409, 0.25, 0.438], ["Ta", "2a", 0, 0, 0], ["Ta", "4f", 0.4729, 0.0062, 0.6995], ["O", "2e", 0.087, 0.25, 0.9838], ["O", "2e", 0.3518, 0.25, 0.6601], ["O", "2e", 0.435, 0.25, 0.3122], ["O", "4f", 0.1573, 0.5563, 0.789], ["O", "4f", 0.2664, 0.537, 0.4681], ["O", "4f", 0.3176, 0.55, 0.1228]], "relaxed_in": "r²SCAN", "starting_structure": "a calculated one from the Alexandria database"}, "ground_state": {"method": "r²SCAN", "program": "dft", "energy_above_hull_meV_per_atom": 11, "magnetic_order": "none"}, "notes_on_the_results": {"notes": ["The remaining notes are on the crystal's structure and ground state.", "Without spin–orbit coupling, a wide gap in r²SCAN of an oxide of Bi is typically within about 10% of the measured edge of absorption."]}, "run_times": {"this_property": ["r²SCAN relaxation in a fixed cell for the elastic constants, 9 runs (26 atoms, 60 k-points): from 15 s (4 steps) to 32 s (7 steps) on 16 vCPUs (AMD EPYC), summing to 3.6 min."]}}